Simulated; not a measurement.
{"formula": "CrPaZrO6", "space_group": "P-31c", "property": "magnetic ground state among collinear orders", "method": {"name": "r²SCAN+U (U = 1 eV on Cr)", "program": "dft", "known_error": "On oxides and halides with a U in our tests, it told rightly whether a magnet has a net moment or is an antiferromagnet in 158 of 184, missed measured ordered moments by 0.3 μB on average, and gave an order to 10 of 11 that really have none."}, "notes": ["The moments are spins alone, and a site's is that within a sphere whose radius is about 0.4 of its atom's shortest bond.", "The values with spin–orbit coupling rest on a further run, with no atom moved and the spins started along c. All the others leave it out.", "Few compounds of Pa have been made, so a missing competing phase is likelier than usual.", "In our tests on oxides, the gap in r²SCAN with a U missed measured ones by 0.5 eV on average, and was about as often too wide as too narrow."], "caution": "Some of these results are doubtful; see the notes after them.", "values": {"magnetic_order": "ferromagnetic", "kind_of_order_is_decided_in_this_method": false, "net_moment_μB_per_formula_unit": 3.0, "magnetisation_T": 0.31, "site_moments_μB": {"Cr": 2.55}, "with_spin_orbit": {"sizes_of_spin_moments_μB": {"Cr": 2.55}, "net_spin_moment_μB_per_formula_unit": 3.0}, "without_it_on_the_same_k_points": {"sizes_of_spin_moments_μB": {"Cr": 2.55}, "net_spin_moment_μB_per_formula_unit": 3.0}, "list_of_orders": [{"order": "parallel spins", "energy_meV_per_magnetic_atom": 0}, {"order": "spins opposed in half of the Cr–Cr pairs at 4.25 Å and none at 5.51 Å", "energy_meV_per_magnetic_atom": 0.3}, {"order": "spins opposed in all of the Cr–Cr pairs at 4.25 Å and none at 5.51 Å", "energy_meV_per_magnetic_atom": 0.6}, {"order": "spins opposed in half of the Cr–Cr pairs at 4.25 Å and 2/3 at 5.51 Å", "energy_meV_per_magnetic_atom": 1.1}]}, "structure": {"cell": {"a": 5.513, "c": 8.504}, "sites": [["Cr", "2b", 0, 0, 0], ["Pa", "2c", "1/3", "2/3", 0.25], ["Zr", "2d", "2/3", "1/3", 0.25], ["O", "12i", 0.011, 0.3284, 0.6258]], "relaxed_in": "r²SCAN+U (U = 1 eV on Cr)", "starting_structure": "a calculated one from the Alexandria database"}, "ground_state": {"method": "r²SCAN+U", "program": "dft", "energy_above_hull_meV_per_atom": 299}, "notes_on_the_results": {"notes": ["By their coarse meshes of k-points, the list's energies can be several meV off.", "The magnetic order is undecided, since the lowest states are too close to rank with confidence. One of them has opposed spins and no net moment, and the values are for another.", "This is the lowest state found from eight collinear starts. The list's distances and energies, per Cr, are from rougher runs with fewer k-points, on the structure relaxed from parallel spins. With the full k-points, and relaxed only where that promised a gain, the best other state of short period (spins opposed in all of the pairs at 4.25 Å and none at 5.51 Å) lies 0.6 meV per Cr higher. An order that turns over less often, as with two layers up and two down, or unevenly, as with one spin in four, lies closer to parallel spins, at +0.3 meV per Cr with the full k-points, but isn't counted as the best other state. The gap depends on the order: in r²SCAN+U and on the same k-points, another state, with opposed spins and no net moment, has a gap that is 0.20 eV wider. In the rougher runs, an opposed order at +0.6 meV per Cr has a gap in r²SCAN+U that is 0.34 eV wider than parallel spins'. The list leaves out further states, from +1.2 up."]}}